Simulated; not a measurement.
{"material": "amorphous Si₀.₈La₀.₂O₁.₉ on 4H-SiC", "family": "amorphous insulators on GaN and silicon carbide", "design": {"channel": "4H-SiC", "host": "Si", "guest": "La", "share": 0.2, "nitrogen": 0}, "what": "one cell of amorphous Si₀.₈La₀.₂O₁.₉", "formula": "La8O76Si32", "method": "Quenched from the melt with the learned potential PET-MAD, which also gave the vibrations, and relaxed with its cell in r²SCAN (our DFT code). The gap with vibrations is from one snapshot, so its difference from the gap at rest is noisy. A gap is at Γ. It passes over one filled level for every 20 anions, and up to as many empty ones that are spread over fewer than ten atoms. The optical permittivity is from r²SCAN in VASP.", "check_against_measurements": {"summary": "Barriers for holes were compared with 18 photoemission values from three groups, mostly of simple oxides on GaN. A change of insulator within one group's values was 0.63 eV off, against 1.03 eV for predicting no change, but among the metal oxides alone it was hardly better than predicting no change. Barriers for electrons failed the same check (1.6 eV off, no better than no change), and oxynitrides, the interface's own dipole and the other properties are unchecked.", "properties": {"barrier for holes": {"bar": "missed, with an error in a change of 0.63 eV, where 0.5 was allowed and predicting no change gives 1.03", "least_change_taken_as_resolved": "0.65 eV"}}, "failed": {"barrier for electrons": "an error in a change of 1.63 eV, against a bar of 0.50 and 1.60 for predicting no change"}}, "caveats": ["The hybrid's gaps of these glasses can miss those of real films by about 2 eV either way. Silica's is 9.9 eV against a measured 8.9 (Afanas'ev and Stesmans, 2000), and MgO's barriers on GaN are 2.3 eV for holes and 0.1 for electrons, against a measured 1.2 and 2.8 (Supardan and colleagues, 2019)."], "caution": "Some of these results are doubtful; see the notes after them.", "quench_ps": 13.8, "partly_crystallised": false, "density_g_cm3": 3.162, "optical_permittivity_zz": 2.519, "gap_ev": {"r2scan": 5.127, "hse06": 6.353, "dielectric_dependent_pbe0": 8.552, "dielectric_dependent_pbe0_with_vibrations": 8.24}, "cations": {"La": {"anions_around": 6.375, "median_bond_angstrom": 2.499}, "Si": {"anions_around": 4.0, "median_bond_angstrom": 1.626}}, "largest_force_left_ev_angstrom": 0.043, "structure_from_learned_potential": {"lattice_angstrom": [[11.971, 0.0, 0.0], [0.0, 11.971, 0.0], [0.0, 0.0, 11.971]], "sites_fractional": [["O", 0.6935, 0.9087, 0.0032], ["O", 0.3423, 0.9429, 0.8115], ["O", 0.8553, 0.6813, 0.5099], ["O", 0.6455, 0.2749, 0.1561], ["Si", 0.5631, 0.9141, 0.9652], ["Si", 0.9837, 0.123, 0.4086], ["La", 0.5637, 0.4382, 0.496], ["Si", 0.12, 0.4051, 0.1298], ["O", 0.1575, 0.2758, 0.1304], ["O", 0.8315, 0.7665, 0.8923], ["O", 0.7434, 0.5944, 0.6756], ["Si", 0.9584, 0.027, 0.9113], ["O", 0.6317, 0.5927, 0.2498], ["O", 0.8339, 0.2287, 0.757], ["La", 0.2469, 0.7843, 0.4231], ["Si", 0.2188, 0.9378, 0.1582], ["La", 0.2491, 0.0826, 0.9188], ["O", 0.7467, 0.9105, 0.3792], ["O", 0.5088, 0.3776, 0.3103], ["Si", 0.2794, 0.3614, 0.6398], ["O", 0.5524, 0.2625, 0.5998], ["Si", 0.5162, 0.7942, 0.5452], ["O", 0.9067, 0.9584, 0.8052], ["Si", 0.4511, 0.3206, 0.9717], ["O", 0.0576, 0.1796, 0.3088], ["O", 0.8742, 0.0894, 0.3334], ["Si", 0.2858, 0.229, 0.4478], ["O", 0.7193, 0.0295, 0.1815], ["O", 0.1958, 0.0748, 0.1623], ["O", 0.9554, 0.3803, 0.8406], ["O", 0.4065, 0.4151, 0.8836], ["O", 0.0819, 0.5673, 0.8302], ["O", 0.2551, 0.9501, 0.5141], ["Si", 0.4453, 0.1836, 0.6114], ["O", 0.493, 0.5951, 0.041], ["O", 0.2075, 0.7053, 0.7236], ["O", 0.6401, 0.735, 0.5496], ["O", 0.1573, 0.3586, 0.6865], ["O", 0.8539, 0.5556, 0.2323], ["Si", 0.5179, 0.29, 0.2075], ["Si", 0.9864, 0.6422, 0.4981], ["Si", 0.676, 0.5307, 0.7715], ["O", 0.429, 0.6235, 0.8333], ["Si", 0.8643, 0.6829, 0.9927], ["O", 0.7617, 0.6753, 0.08], ["O", 0.4447, 0.3578, 0.1065], ["O", 0.6443, 0.6132, 0.8735], ["O", 0.4942, 0.9694, 0.064], ["Si", 0.5282, 0.654, 0.9296], ["O", 0.4668, 0.1699, 0.227], ["Si", 0.7598, 0.0289, 0.3107], ["Si", 0.7854, 0.9755, 0.0739], ["Si", 0.167, 0.1873, 0.2326], ["O", 0.0996, 0.8725, 0.1803], ["O", 0.5551, 0.4882, 0.7202], ["O", 0.539, 0.905, 0.461], ["O", 0.3046, 0.9096, 0.2571], ["O", 0.7967, 0.2971, 0.9768], ["Si", 0.6867, 0.3408, 0.0441], ["La", 0.4483, 0.5478, 0.2115], ["O", 0.3821, 0.209, 0.9516], ["Si", 0.8289, 0.3269, 0.8478], ["O", 0.5864, 0.3221, 0.9528], ["Si", 0.431, 0.4967, 0.7801], ["O", 0.0702, 0.7374, 0.4603], ["O", 0.1218, 0.0466, 0.6737], ["O", 0.2893, 0.6618, 0.2635], ["O", 0.2669, 0.2282, 0.315], ["Si", 0.9803, 0.5377, 0.2739], ["O", 0.7429, 0.4223, 0.8064], ["O", 0.9781, 0.7323, 0.0484], ["O", 0.0698, 0.6284, 0.2239], ["Si", 0.7621, 0.7076, 0.602], ["Si", 0.7352, 0.5725, 0.1681], ["O", 0.2953, 0.3554, 0.5017], ["O", 0.0331, 0.935, 0.9823], ["La", 0.7451, 0.2079, 0.579], ["O", 0.0039, 0.763, 0.7608], ["O", 0.4848, 0.8454, 0.6679], ["O", 0.3491, 0.4735, 0.6765], ["O", 0.853, 0.0602, 0.9932], ["Si", 0.8873, 0.8257, 0.7836], ["La", 0.0346, 0.2171, 0.6957], ["Si", 0.0836, 0.657, 0.7261], ["La", 0.4838, 0.9952, 0.2493], ["Si", 0.1967, 0.6247, 0.1721], ["Si", 0.0002, 0.8579, 0.0902], ["O", 0.9853, 0.5393, 0.4082], ["O", 0.0433, 0.1256, 0.8811], ["O", 0.8973, 0.5592, 0.9486], ["O", 0.4005, 0.1645, 0.482], ["Si", 0.1569, 0.0327, 0.5453], ["O", 0.6506, 0.0827, 0.3807], ["O", 0.513, 0.7873, 0.9408], ["Si", 0.4605, 0.9547, 0.746], ["O", 0.2591, 0.9222, 0.0303], ["O", 0.709, 0.4668, 0.0846], ["O", 0.0497, 0.0146, 0.4579], ["O", 0.4656, 0.0658, 0.6701], ["O", 0.0286, 0.594, 0.6195], ["La", 0.276, 0.7636, 0.8926], ["O", 0.3482, 0.2493, 0.6831], ["O", 0.5564, 0.9705, 0.8421], ["O", 0.7002, 0.0149, 0.5853], ["O", 0.7191, 0.3775, 0.5011], ["Si", 0.0053, 0.4889, 0.9064], ["O", 0.0234, 0.4185, 0.2237], ["O", 0.8017, 0.8091, 0.6812], ["Si", 0.6589, 0.97, 0.4703], ["O", 0.1844, 0.168, 0.5126], ["O", 0.8799, 0.9009, 0.1371], ["O", 0.2166, 0.6809, 0.0526], ["O", 0.2247, 0.487, 0.1594], ["O", 0.0768, 0.439, 0.0078], ["O", 0.94, 0.1971, 0.5124], ["O", 0.4261, 0.715, 0.49]]}, "structure_after_r2scan": {"lattice_angstrom": [[12.183, -0.269, 0.21], [-0.269, 12.299, -0.012], [0.21, -0.012, 11.315]], "sites_fractional": [["O", 0.6843, 0.9018, 0.9987], ["O", 0.3377, 0.9475, 0.8039], ["O", 0.8417, 0.6775, 0.4851], ["O", 0.6444, 0.2839, 0.1657], ["Si", 0.5547, 0.9103, 0.9703], ["Si", 0.9903, 0.1101, 0.4063], ["La", 0.6228, 0.4483, 0.4741], ["Si", 0.1255, 0.3984, 0.1218], ["O", 0.1616, 0.2735, 0.1139], ["O", 0.8371, 0.7619, 0.8984], ["O", 0.7256, 0.5934, 0.6569], ["Si", 0.9489, 0.0324, 0.9067], ["O", 0.6405, 0.5632, 0.278], ["O", 0.8353, 0.2489, 0.7512], ["La", 0.2403, 0.7772, 0.4484], ["Si", 0.2105, 0.9405, 0.156], ["La", 0.2339, 0.0823, 0.899], ["O", 0.7507, 0.9079, 0.3858], ["O", 0.5028, 0.3722, 0.3259], ["Si", 0.2879, 0.3587, 0.6471], ["O", 0.5644, 0.2661, 0.5871], ["Si", 0.517, 0.8001, 0.5442], ["O", 0.9063, 0.9553, 0.7981], ["Si", 0.448, 0.3087, 0.9735], ["O", 0.0695, 0.1683, 0.304], ["O", 0.8906, 0.0686, 0.3218], ["Si", 0.2906, 0.2335, 0.443], ["O", 0.7135, 0.0282, 0.184], ["O", 0.2103, 0.0771, 0.1505], ["O", 0.9549, 0.4028, 0.8291], ["O", 0.4055, 0.4103, 0.897], ["O", 0.0911, 0.5858, 0.8249], ["O", 0.2555, 0.954, 0.5155], ["Si", 0.4544, 0.1922, 0.6054], ["O", 0.4982, 0.6124, 0.0652], ["O", 0.2004, 0.715, 0.6782], ["O", 0.6393, 0.749, 0.5491], ["O", 0.17, 0.3466, 0.7082], ["O", 0.8529, 0.5207, 0.2241], ["Si", 0.5163, 0.2866, 0.2182], ["Si", 0.9709, 0.6416, 0.4867], ["Si", 0.6694, 0.5353, 0.7727], ["O", 0.4253, 0.6158, 0.8444], ["Si", 0.8728, 0.6857, 0.006], ["O", 0.7703, 0.6684, 0.1001], ["O", 0.4437, 0.3482, 0.1151], ["O", 0.638, 0.6214, 0.8752], ["O", 0.4897, 0.9495, 0.0847], ["Si", 0.5229, 0.659, 0.9372], ["O", 0.4732, 0.1651, 0.2351], ["Si", 0.7684, 0.0222, 0.3115], ["Si", 0.7735, 0.9718, 0.0703], ["Si", 0.1765, 0.187, 0.2202], ["O", 0.0839, 0.8961, 0.1913], ["O", 0.5531, 0.482, 0.7267], ["O", 0.5448, 0.9114, 0.4614], ["O", 0.2896, 0.9057, 0.2578], ["O", 0.7944, 0.3105, 0.9767], ["Si", 0.6794, 0.3437, 0.0416], ["La", 0.4376, 0.536, 0.2309], ["O", 0.3763, 0.201, 0.9482], ["Si", 0.83, 0.3477, 0.8426], ["O", 0.5823, 0.3112, 0.9488], ["Si", 0.4303, 0.4923, 0.789], ["O", 0.0588, 0.7334, 0.4456], ["O", 0.1406, 0.0583, 0.6925], ["O", 0.2792, 0.649, 0.2763], ["O", 0.2724, 0.2375, 0.303], ["Si", 0.9774, 0.5168, 0.2667], ["O", 0.746, 0.4404, 0.8077], ["O", 0.9811, 0.748, 0.0582], ["O", 0.0659, 0.6077, 0.2089], ["Si", 0.7569, 0.7094, 0.5904], ["Si", 0.7351, 0.5569, 0.1752], ["O", 0.2933, 0.3553, 0.5011], ["O", 0.0239, 0.9527, 0.984], ["La", 0.7439, 0.1984, 0.5788], ["O", 0.0144, 0.7761, 0.7643], ["O", 0.4824, 0.8521, 0.672], ["O", 0.3481, 0.4746, 0.6831], ["O", 0.8397, 0.0598, 0.9866], ["Si", 0.8934, 0.8242, 0.7834], ["La", 0.0321, 0.2242, 0.6904], ["Si", 0.0786, 0.6701, 0.7132], ["La", 0.4642, 0.995, 0.2738], ["Si", 0.1973, 0.6146, 0.1714], ["Si", 0.9903, 0.8737, 0.0966], ["O", 0.9764, 0.5308, 0.4081], ["O", 0.0272, 0.1362, 0.877], ["O", 0.9131, 0.5677, 0.9621], ["O", 0.4007, 0.1709, 0.4747], ["Si", 0.1644, 0.0368, 0.5531], ["O", 0.6742, 0.0823, 0.3979], ["O", 0.5048, 0.7883, 0.9313], ["Si", 0.4597, 0.9653, 0.7443], ["O", 0.2406, 0.9146, 0.0186], ["O", 0.6917, 0.4717, 0.0734], ["O", 0.0531, 0.014, 0.4727], ["O", 0.4711, 0.0744, 0.6635], ["O", 0.9988, 0.6062, 0.6221], ["La", 0.2744, 0.7663, 0.8814], ["O", 0.3625, 0.2564, 0.6855], ["O", 0.546, 0.9808, 0.8503], ["O", 0.7016, 0.0034, 0.6088], ["O", 0.7551, 0.3601, 0.483], ["Si", 0.0136, 0.5016, 0.9036], ["O", 0.028, 0.4022, 0.2232], ["O", 0.8143, 0.7971, 0.6755], ["Si", 0.6678, 0.9669, 0.4834], ["O", 0.1896, 0.1673, 0.5105], ["O", 0.8647, 0.9019, 0.1359], ["O", 0.2244, 0.6764, 0.0491], ["O", 0.2285, 0.4815, 0.1556], ["O", 0.0854, 0.4405, 0.9968], ["O", 0.9396, 0.1863, 0.5085], ["O", 0.4282, 0.724, 0.4836]]}, "notes_on_the_results": {"known_limit": "Against 12 measured cases on GaN and SiC, ten of this method's conduction edges were within about 0.8 eV, as often high as low. MgO's was about 3 eV too low, and that of an oxide of Al and Ti 1.5 eV too high. So a change in the barrier for electrons between insulators was no better than predicting none. "}, "run_times": ["r²SCAN and HSE06 on the channel's crystal in our DFT code (8 atoms): 8 s on 16 vCPUs (Intel Xeon).", "melt, quench and vibrations of the glass with PET-MAD, 6 runs (116 atoms): 2,178 to 2,872 s each on 4 vCPUs (AMD EPYC).", "r²SCAN relaxation of the glass in our DFT code, 6 runs (116 atoms): 149 to 492 s each on 16 vCPUs (AMD EPYC).", "levels of the glass in our DFT code, once with HSE06 and twice with dielectric-dependent PBE0, 6 runs (116 atoms): 288 to 485 s each on 16 vCPUs (AMD EPYC, Intel Xeon).", "melt and quench of the insulator on the channel with PET-MAD, 10 runs (296 atoms): 1,077 to 1,782 s each on 16 vCPUs (AMD EPYC).", "r²SCAN relaxation of the stack in our DFT code, 10 runs (392 atoms): 260 to 759 s each on 16 vCPUs (AMD EPYC, Intel Xeon)."]}